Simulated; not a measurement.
{"formula": "Ca2Rh4Sn3Sb", "space_group": "P-4m2", "property": "electric field gradients and quadrupole couplings", "method": {"name": "r²SCAN", "program": "dft", "known_error": "In our tests on 74 crystals, 83 quadrupole couplings of various elements lay typically 10% from the measured ones, and within 25% four times in five, though small ones can be far off."}, "notes": ["The gradients are for atoms at rest. Vzz is the tensor's principal value of largest size. A coupling is the size of eQVzz/h, for the isotope's tabulated quadrupole moment Q (Stone, IAEA, INDC(NDS)-0833, 2021). A site's number counts its element's sites in the structure's order.", "Spin–orbit coupling is left out, which can move the gradients at and beside Sn and Sb. In our tests it moved some heavy elements' by next to nothing, and Bi's in Bi₂Se₃ by over half."], "caution": "Some of these results are doubtful; see the notes after them.", "values": {"sites": {"Ca": {"Vzz_1e21_V_per_m2": 0.52, "asymmetry": 0.68, "isotope": "43Ca", "quadrupole_coupling_size_MHz": 0.517, "highest_NQR_line_MHz": 0.105}, "Rh1": {"Vzz_1e21_V_per_m2": 1.08, "asymmetry": 0.0}, "Rh2": {"Vzz_1e21_V_per_m2": 1.52, "asymmetry": 0.0}, "Rh3": {"Vzz_1e21_V_per_m2": 4.01, "asymmetry": 0.71}, "Sn1": {"Vzz_1e21_V_per_m2": -11.0, "asymmetry": 0.0}, "Sn2": {"Vzz_1e21_V_per_m2": -7.22, "asymmetry": 0.11}, "Sb": {"Vzz_1e21_V_per_m2": -13.2, "asymmetry": 0.0, "Vzz_axis": "along c", "isotope": "121Sb", "quadrupole_coupling_size_MHz": 174, "highest_NQR_line_MHz": 52.1}}}, "structure": {"cell": {"a": 4.479, "c": 10.642}, "sites": [["Ca", "2g", 0, 0.5, 0.2426], ["Rh", "1a", 0, 0, 0], ["Rh", "1b", 0.5, 0.5, 0], ["Rh", "2g", 0, 0.5, 0.6286], ["Sn", "1c", 0.5, 0.5, 0.5], ["Sn", "2g", 0, 0.5, 0.8725], ["Sb", "1d", 0, 0, 0.5]], "relaxed_in": "r²SCAN", "starting_structure": "a calculated one from the Alexandria database"}, "ground_state": {"method": "r²SCAN", "program": "dft", "energy_above_hull_meV_per_atom": 33, "magnetic_order": "none"}, "notes_on_the_results": {"notes": ["By Löwdin's projections, Sb's p orbital along the axis of Vzz holds 1.27 electrons, and the two across it 1.05 each on average. These counts move charge from anions to cations, so they compare only between sites with like neighbours, and to about 0.03 electron. In our tests such counts followed large changes of a gradient, but not always those of about 10%.", "At Ca, Rh1, Rh2, Rh3, Sn1 and Sn2, a coarser mesh of k-points may change the gradient by up to a quarter, or by 0.04 × 10²¹ V/m² where it is small."]}, "run_times": {"this_property": ["r²SCAN single point with electric field gradients (10 atoms, 1,960 k-points): 32 s on 16 vCPUs (AMD EPYC).", "r²SCAN single point with electric field gradients (10 atoms, 864 k-points): 52 s on 4 vCPUs (AMD EPYC).", "r²SCAN single point (10 atoms, 432 k-points): 46 s on 4 vCPUs (AMD EPYC).", "Together these used 15 vCPU-minutes."]}}